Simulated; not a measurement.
{"formula": "Ge5Te4Se", "space_group": "I4/mmm", "property": "refractive index and optical absorption", "method": {"name": "r²SCAN+rVV10 by independent particles, moved to HSE06's gap, without excitons, local fields, phonons or spin–orbit coupling", "program": "dft"}, "notes": ["Coordinates of k are in the reciprocal axes of the conventional cell."], "caution": "Some of these results are doubtful; see the notes after them.", "values": {"refractive_index_at_589_nm": null, "onset_of_direct_absorption_at_1_per_μm_eV": null}, "structure": {"cell": {"a": 4.158, "c": 29.33}, "sites": [["Ge", "2a", 0, 0, 0], ["Ge", "4e", 0, 0, 0.2013], ["Ge", "4e", 0, 0, 0.4046], ["Te", "4e", 0, 0, 0.0994], ["Te", "4e", 0, 0, 0.3012], ["Se", "2b", 0, 0, 0.5]], "relaxed_in": "r²SCAN+rVV10", "starting_structure": "a calculated one from the Materials Project"}, "ground_state": {"method": "r²SCAN+rVV10", "program": "dft", "energy_above_hull_meV_per_atom": 70, "magnetic_order": "none"}, "notes_on_the_results": {"notes": ["The unshifted direct gap is under 0.15 eV. The dipoles grow as one over that gap, and a shift doesn't shrink them, so the absorption near the edge can be far too high. So none of the figures in these notes is given as a value.", "Optical spectrum by independent particles, in the DFT code with r²SCAN+rVV10, without excitons, local fields, phonons or spin–orbit coupling. Every transition is moved up by 0.27 eV, which makes the least direct gap 0.36 eV, as in HSE06. The band gap in HSE06 is 0.34 eV, and without phonons nothing is absorbed between the two.", "The transition across r²SCAN+rVV10's least direct gap, at the zone-boundary point k = (0.5, 0, 0.5), is allowed: its Kane energy 2|p|²/m is 12.20 eV, as a mean over polarisations (13 across c and 12 along c). That is summed over the 2 transitions within about 0.03 eV of the lowest.", "Averaged over polarisations, absorption reaches 1 per μm (10⁴ cm⁻¹) at 0.36 eV, which is 0.02 eV above the band gap of 0.34 eV, and 10 per μm at 0.76 eV. At 589 nm (2.10 eV) it is 161 per μm.", "The polarisations' onsets lie close together: their spread, from where one reaches 1 per μm to where all do, is 0.01 eV.", "Up to 7 eV, the mean ε₂ has a peak of 124 at 1.7 eV.", "With the ions held, the mean permittivity is 72.58 in the static limit, for a long-wave index of 8.52 and a birefringence of 0.324. At 589 nm the mean refractive index is 3.61 (3.75 across c and 3.36 along c), with a birefringence of 0.391. That photon's energy lies above the direct gap, so the index there is the real part of a complex one, and can change fast with the wavelength. The mean index doesn't rise from 656 nm to 486, where it is 5.52 and 2.56, so it has no Abbe number.", "Sunlight (AM1.5G) offers 68.1 mA/cm² above the band gap of 0.34 eV, of which a film 500 nm thick on a mirror, with no reflection at its front, absorbs 67.3. With only the radiative loss of a perfect absorber with that gap, the film's efficiency would be 6.7%.", "The shift exceeds the gap that it corrects, so the strength of the absorption near the edge is uncertain.", "The remaining notes are on the crystal's structure and ground state.", "In r²SCAN+rVV10, a gap as narrow as this crystal's is often half the real one, or less."], "on_the_method": {"known_error": "Our tests don't cover a spectrum that fails its checks."}}, "run_times": {"this_property": ["HSE06 single point with band energies, 4 runs (10 atoms, 81 k-points): from 40 s (bands at 3 k-points) to 53 s (bands at 6 k-points) on 16 vCPUs (AMD EPYC), summing to 3.0 min.", "r²SCAN+rVV10 single point with independent-particle optics, 2 runs (10 atoms, 144 k-points): 24 s (1 k-point for the optics, 14 empty bands) and 11 min (47 empty bands) on 4 vCPUs (AMD EPYC).", "Together these used 95 vCPU-minutes."]}}